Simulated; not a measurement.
{"formula": "Ba2In2Se5", "space_group": "Pbca", "property": "a calculation that gave no result", "of": "relaxed structure and ground state", "method": {"name": "r²SCAN", "program": "ABINIT 10.8.3", "in_general": "The crystal is relaxed with density functional theory in ABINIT, a plane-wave PAW code, using r²SCAN, a meta-GGA functional, with spin. DFT starts from a learned potential's guess (PET-MAD or PET-OMat) where that lies near the starting structure, and from the starting structure too where the guess goes far. A few collinear magnetic orders are tried wherever a moment survives, and the relaxation keeps the starting symmetry unless such an order lowers it. All this is at 0 K, for perfectly ordered crystals, without zero-point energy, spin–orbit coupling, a Hubbard U or long-range dispersion forces. ABINIT's PAW files are the JTH set, which was made with PBE."}, "notes": ["Its times may leave out other runs that it had begun."], "structure": {"relaxed_in": null, "starting_structure": "a measured one from the Crystallography Open Database", "before_relaxation": {"space_group": "Pbca", "cell": {"a": 12.225, "b": 13.657, "c": 13.182}, "sites": [["Ba", "8c", 0.0049, 0.1926, 0.0299], ["Ba", "8c", 0.2496, 0.6904, 0.744], ["In", "8c", 0.0602, 0.5511, 0.1957], ["In", "8c", 0.2281, 0.0267, 0.4651], ["Se", "8c", 0.0022, 0.7264, 0.2174], ["Se", "8c", 0.0675, 0.5734, 0.8928], ["Se", "8c", 0.0906, 0.0261, 0.876], ["Se", "8c", 0.2334, 0.0431, 0.1449], ["Se", "8c", 0.2403, 0.2113, 0.4874]]}}, "notes_on_the_results": {"notes": ["The electrons did not reach self-consistency."]}, "run_times": {"this_calculation": ["The learned potential PET-MAD, first guess at the structure, which DFT may not use (72 atoms): 16 s on 4 vCPUs (Intel Xeon).", "ABINIT, r²SCAN single point (72 atoms, 2 k-points, spin-polarised, light settings): 51 min on 16 vCPUs (Intel Xeon).", "The learned potential PET-OMat, finite-difference Hessian to precondition DFT's relaxation (72 atoms): 18 s on 4 vCPUs (AMD EPYC).", "ABINIT, r²SCAN relaxation, with its SCF unconverged, 2 runs (72 atoms, 2 k-points): 56 to 80 min each on 32 vCPUs (AMD EPYC).", "ABINIT, check of an input that wasn't run, unfinished: 2 s on 16 vCPUs (AMD EPYC).", "Together these used 86 vCPU-hours."]}}